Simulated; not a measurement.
{"formula": "La2Cu3Zn5", "space_group": "Ibam", "property": "Bader charges", "method": {"name": "r²SCAN, with Bader's analysis of the density", "program": "our DFT code", "known_error": "In our tests on over 100 crystals, our DFT code's and VASP's mean charges of an element differed by 0.01 e in the median, and by about 0.3 e at most, in perchlorates, where our DFT code's match a calculation with all the electrons."}, "notes": ["Sites are numbered by element in the order of the structure's list, and are given only where an element's atoms differ by 0.05 e or more.", "A Bader charge is not an oxidation state: in a salt it's usually smaller, and in an alloy it also counts how the atoms share the space.", "Our own script averages the atoms' charges, and gives any maximum of the density on a bond between two like atoms of a non-metal or metalloid to those atoms.", "Electrons between the atoms, as in an electride, count as an atom's unless the density has a maximum there."], "structure": {"cell": {"a": 10.354, "b": 12.674, "c": 5.549}, "sites": [["La", "8j", 0.2163, 0.3612, 0], ["Cu", "4a", 0, 0, 0.25], ["Cu", "8j", 0.0981, 0.6454, 0], ["Zn", "4b", 0.5, 0, 0.25], ["Zn", "8g", 0, 0.2049, 0.25], ["Zn", "8j", 0.1636, 0.0925, 0]], "relaxed_in": "r²SCAN", "starting_structure": "a calculated one from the Alexandria database"}, "values": {"mean_charges_e": {"La": 1.43, "Cu": -0.51, "Zn": -0.27}, "charges_of_unlike_sites_e": {"Cu1": -0.32, "Cu2": -0.6, "Zn1": -0.21, "Zn2": -0.19, "Zn3": -0.37}, "mean_basin_volumes_Å3": {"La": 22.4, "Cu": 16.9, "Zn": 17.3}}, "ground_state": {"method": "r²SCAN", "program": "our DFT code", "energy_above_hull_meV_per_atom": 46, "magnetic_order": "none"}, "run_times": {"this_property": ["Our DFT code, r²SCAN single point with Bader charges (20 atoms, 288 k-points): 54 s on 16 vCPUs (Intel Xeon)."]}}